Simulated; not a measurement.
{"formula": "Fe3(AsO4)2(O2)4", "space_group": "P-1", "property": "Bader charges", "method": {"name": "r²SCAN+U (U = 2.5 eV on Fe), with Bader's analysis of the density", "program": "our DFT code", "known_error": "In our tests on over 100 crystals, our DFT code's and VASP's mean charges of an element differed by 0.01 e in the median, and by about 0.3 e at most, in perchlorates, where our DFT code's match a calculation with all the electrons."}, "notes": ["Sites are numbered by element in the order of the structure's list, and are given only where an element's atoms differ by 0.05 e or more.", "A Bader charge is not an oxidation state: in a salt it's usually smaller, and in an alloy it also counts how the atoms share the space.", "Our own script averages the atoms' charges, and gives any maximum of the density on a bond between two like atoms of a non-metal or metalloid to those atoms.", "The remaining notes are on the crystal's structure and ground state.", "A non-collinear magnetic order, of which none was calculated, may be lower.", "In our tests on oxides, the gap in r²SCAN with a U missed measured ones by 0.5 eV on average, and was about as often too wide as too narrow.", "r²SCAN+U can choose the wrong magnetic order, or give one to a crystal that really has none."], "caution": "The crystal's structure or ground state is in some doubt; see the notes after the results.", "values": {"mean_charges_e": {"Fe": 1.89, "As": 2.85, "O": -0.71}, "charges_of_unlike_sites_e": {"Fe1": 1.8, "Fe2": 1.93, "O1": -0.27, "O2": -0.13, "O3": -1.26, "O4": -0.28, "O5": -0.17, "O6": -1.18, "O7": -1.2, "O8": -1.18}, "mean_basin_volumes_Å3": {"Fe": 8.3, "As": 7.6, "O": 13.5}}, "structure": {"cell": {"a": 4.716, "b": 7.213, "c": 7.915, "alpha": 99.16, "beta": 93.34, "gamma": 102.89}, "sites": [["Fe", "1a", 0, 0, 0], ["Fe", "2i", 0.0314, 0.6545, 0.3898], ["As", "2i", 0.4514, 0.3097, 0.3147], ["O", "2i", 0.0222, 0.0841, 0.661], ["O", "2i", 0.082, 0.7128, 0.0294], ["O", "2i", 0.1484, 0.3831, 0.3873], ["O", "2i", 0.1898, 0.0887, 0.7962], ["O", "2i", 0.2298, 0.6982, 0.1595], ["O", "2i", 0.3257, 0.4964, 0.7403], ["O", "2i", 0.3478, 0.138, 0.1397], ["O", "2i", 0.3997, 0.7754, 0.5243]], "relaxed_in": "r²SCAN+U (U = 2.5 eV on Fe)", "starting_structure": "a calculated one from the Alexandria database"}, "ground_state": {"method": "r²SCAN+U", "program": "our DFT code", "energy_above_hull_meV_per_atom": 151, "magnetic_order": "antiferromagnetic", "kind_of_order_is_decided_in_this_method": null}, "notes_on_the_results": {"notes": ["The remaining notes are on the crystal's structure and ground state.", "The crystal's relaxation began in space group C2/m with 21 atoms in the primitive cell, and didn't keep that symmetry.", "Another structure of this formula, one from the Materials Project in space group P1, lies 9 meV per atom below the crystal.", "The crystal holds O₂ or O₃ units that are hardly reduced. They gain from oxygen's fitted energy without having reacted, so it looks more stable than it is.", "Against the structure on which the magnetic orders were first compared, the lowest one's relaxation strains the crystal by up to 3.2% and shifts atoms by up to 0.12 Å."]}, "run_times": {"this_property": ["Our DFT code, r²SCAN+U single point with Bader charges (42 atoms, 84 k-points, spin-polarised): 2.5 min on 16 vCPUs (Intel Xeon)."]}}